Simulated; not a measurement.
{"series": "exchange with a surface group, as the crystal changes (reaction: NH₃(g) + Cl* → NH₂* + HCl(g); face: (0001); cover of the other sites: H; other atom's group: H)", "what_changes": "the crystal", "about": "These values are gathered from the members' own records, and the series may have further members that aren't given here. A pair of members is compared in the methods that have both. The methods disagree on it if two put it in opposite orders, each by more than any stated margin, and it's otherwise too close to tell if one is within that margin. Signs are counted likewise. A percentage is null where the mean size is within the margin. Agreement between methods doesn't show that they're right.", "quantities": [{"quantity": "the adsorption energy, in eV", "methods_and_checks": ["Plane-wave PAW DFT on slabs in the DFT code, with no zero-point terms. A learned potential proposed the structures, r²SCAN+rVV10 converged them, and any other method is a single point on those. This sort of step hasn't been checked against measurements. Where 17 of our saddles' energies from the gas were set against experiments, mostly for small molecules on silicon and metals, r²SCAN+rVV10 was off by 0.38 eV on average (70% of their mean size), and too low in 16. On the same structures the error was 0.30 eV (55%) in rev-vdW-DF2, 0.28 eV (51%) in RPBE. RPBE has no dispersion term, so can put a state that dispersion binds, as it does a large adsorbed molecule, far too high. The methods' agreement is therefore also counted without it."], "members": [{"member": "AlN, at a surface Al atom, with one top atom in four uncovered", "r²SCAN+rVV10": -2.8, "HSE06-D3(BJ)": -2.8, "rev-vdW-DF2": -2.58, "RPBE": -2.0, "ωB97M-V": -2.78}, {"member": "GaN, at a surface Ga atom, with one top atom in four uncovered", "r²SCAN+rVV10": -2.17, "HSE06-D3(BJ)": -2.17, "rev-vdW-DF2": -1.94, "RPBE": -1.35, "ωB97M-V": -2.17}, {"member": "InN, at a surface In atom, with one top atom in four uncovered", "note": "Its own record lists a doubt.", "r²SCAN+rVV10": -1.82, "HSE06-D3(BJ)": -1.83, "rev-vdW-DF2": -1.62, "RPBE": -1.14, "ωB97M-V": -1.88}], "agreement": {"margin": 0.03, "all methods but RPBE": {"on_each_member's_sign": {"agree": 3, "disagree": 0}, "on_each_pair's_order": {"agree": 3, "disagree": 0}}, "all methods": {"on_each_member's_sign": {"agree": 3, "disagree": 0}, "on_each_pair's_order": {"agree": 3, "disagree": 0}}, "HSE06-D3(BJ) against r²SCAN+rVV10": {"on_each_member's_sign": {"agree": 3, "disagree": 0}, "on_each_pair's_order": {"agree": 3, "disagree": 0}, "mean_difference": -0.00333, "mean_absolute_difference_as_percent_of_the_mean_size": 0.1, "mean_absolute_difference_in_changes_between_members_as_percent_of_their_mean_size": 1.0}, "rev-vdW-DF2 against r²SCAN+rVV10": {"on_each_member's_sign": {"agree": 3, "disagree": 0}, "on_each_pair's_order": {"agree": 3, "disagree": 0}, "mean_difference": 0.217, "mean_absolute_difference_as_percent_of_the_mean_size": 9.6, "mean_absolute_difference_in_changes_between_members_as_percent_of_their_mean_size": 3.1}, "ωB97M-V against r²SCAN+rVV10": {"on_each_member's_sign": {"agree": 3, "disagree": 0}, "on_each_pair's_order": {"agree": 3, "disagree": 0}, "mean_difference": -0.0133, "mean_absolute_difference_as_percent_of_the_mean_size": 1.2, "mean_absolute_difference_in_changes_between_members_as_percent_of_their_mean_size": 8.2}, "RPBE against r²SCAN+rVV10": {"on_each_member's_sign": {"agree": 3, "disagree": 0}, "on_each_pair's_order": {"agree": 3, "disagree": 0}, "mean_difference": 0.767, "mean_absolute_difference_as_percent_of_the_mean_size": 33.9, "mean_absolute_difference_in_changes_between_members_as_percent_of_their_mean_size": 14.3}}}, {"quantity": "the reaction energy, in eV", "methods_and_checks": ["Plane-wave PAW DFT on slabs in the DFT code, with no zero-point terms. A learned potential proposed the structures, r²SCAN+rVV10 converged them, and any other method is a single point on those. This sort of step hasn't been checked against measurements. Where 17 of our saddles' energies from the gas were set against experiments, mostly for small molecules on silicon and metals, r²SCAN+rVV10 was off by 0.38 eV on average (70% of their mean size), and too low in 16. On the same structures the error was 0.30 eV (55%) in rev-vdW-DF2, 0.28 eV (51%) in RPBE. RPBE has no dispersion term, so can put a state that dispersion binds, as it does a large adsorbed molecule, far too high. The methods' agreement is therefore also counted without it."], "members": [{"member": "AlN, at a surface Al atom, with one top atom in four uncovered", "r²SCAN+rVV10": 0.08, "HSE06-D3(BJ)": 0.13, "rev-vdW-DF2": 0.07, "RPBE": 0.17, "ωB97M-V": 0.1}, {"member": "GaN, at a surface Ga atom, with one top atom in four uncovered", "r²SCAN+rVV10": 0.72, "HSE06-D3(BJ)": 0.77, "rev-vdW-DF2": 0.68, "RPBE": 0.79, "ωB97M-V": 0.74}, {"member": "InN, at a surface In atom, with one top atom in four uncovered", "note": "Its own record lists a doubt.", "r²SCAN+rVV10": 0.76, "HSE06-D3(BJ)": 0.85, "rev-vdW-DF2": 0.75, "RPBE": 0.88, "ωB97M-V": 0.77}], "agreement": {"margin": 0.03, "all methods but RPBE": {"on_each_member's_sign": {"agree": 3, "disagree": 0}, "on_each_pair's_order": {"agree": 2, "disagree": 0, "too_close_to_tell": 1}}, "all methods": {"on_each_member's_sign": {"agree": 3, "disagree": 0}, "on_each_pair's_order": {"agree": 2, "disagree": 0, "too_close_to_tell": 1}}, "HSE06-D3(BJ) against r²SCAN+rVV10": {"on_each_member's_sign": {"agree": 3, "disagree": 0}, "on_each_pair's_order": {"agree": 3, "disagree": 0}, "mean_difference": 0.0633, "mean_absolute_difference_as_percent_of_the_mean_size": 12.2, "mean_absolute_difference_in_changes_between_members_as_percent_of_their_mean_size": 5.9}, "rev-vdW-DF2 against r²SCAN+rVV10": {"on_each_member's_sign": {"agree": 3, "disagree": 0}, "on_each_pair's_order": {"agree": 3, "disagree": 0}, "mean_difference": -0.02, "mean_absolute_difference_as_percent_of_the_mean_size": 3.8, "mean_absolute_difference_in_changes_between_members_as_percent_of_their_mean_size": 4.4}, "ωB97M-V against r²SCAN+rVV10": {"on_each_member's_sign": {"agree": 3, "disagree": 0}, "on_each_pair's_order": {"agree": 2, "disagree": 0, "too_close_to_tell": 1}, "mean_difference": 0.0167, "mean_absolute_difference_as_percent_of_the_mean_size": 3.2, "mean_absolute_difference_in_changes_between_members_as_percent_of_their_mean_size": 1.5}, "RPBE against r²SCAN+rVV10": {"on_each_member's_sign": {"agree": 3, "disagree": 0}, "on_each_pair's_order": {"agree": 3, "disagree": 0}, "mean_difference": 0.0933, "mean_absolute_difference_as_percent_of_the_mean_size": 17.9, "mean_absolute_difference_in_changes_between_members_as_percent_of_their_mean_size": 7.4}}}]}